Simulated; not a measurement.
{"title": "Ca dissolved in CuAl₂", "series": ["Ca in intermetallic compounds, on a host atom's site", "Guests in CuAl₂, on the Al site", "Guests in CuAl₂, on the Cu site"], "method": "Plane-wave PAW DFT in our DFT code, in a neutral periodic cell of the ideal crystal, of fixed size, at 0 K, with no zero-point energy or spin–orbit coupling. The learned potential PET-MAD-S 1.6 proposed starting structures, and gives none of the values. r²SCAN relaxed them with quicker settings: a 2×2×2 k-mesh, a smearing of 0.2 eV, coarser grids, larger cores for a host's late metals, and plane waves that fade out around 390 eV. r²SCAN's energies are single points at those structures, on a 6×6×5 mesh (interpolated from a coarser one) with that cutoff at 450 eV and a search for lower electronic and magnetic states, and are extrapolated from a smearing of 0.1 eV to none. PBEsol, RPBE and optB86b-vdW gave single points on the coarse mesh, with spin only where r²SCAN has moments and with those structures stretched to each one's own lattice, and take r²SCAN's correction for the mesh.", "definitions": "A solution energy is that of putting one guest atom in the crystal, and is positive where that costs energy. The guest comes from face-centred cubic Ca. A removed host atom goes to a reservoir at either of two limits. Each is where the host meets that pure element (face-centred cubic Cu; face-centred cubic Al) or, if that comes first, where the other element's vacancies cost nothing. Each method has its own limits, which are named as in r²SCAN. These are outer bounds, which ignore antisites, the host's other compounds and any that the guest would form. A relaxation volume is by how much the defect would swell the crystal at a fixed shape (which the bulk modulus also assumes), from the cell's pressure. The strain energy is roughly what that swelling would take off the solution energy, and hasn't been taken off. A route's highest saddle includes the making of any vacancy, and so is its activation energy in equilibrium, along its easiest direction. Routes and sites that aren't listed aren't compared, and may be lower.", "known_errors": "These solution energies haven't been checked against measurements. In compounds, activation energies were on average 51% off the measured ones, and 9 of 10 were too high. That misses our mark for the values. In tests, a final mesh 1.6 times as dense moved 9 solution energies by 0.03 eV on average (0.9% of their size, and 0.06 eV at most). Cells of twice the size moved 15 solution energies by 0.05 eV on average (1.4% of their size, and 0.19 eV at most). VASP in our DFT code's place moved 9 solution energies by 0.01 eV on average (0.3% of their size, and 0.03 eV at most).", "doubts": ["Some of these results are doubtful; see the notes after them."], "host": {"name": "CuAl₂", "structure": "the θ phase", "space_group": "I4/mcm (140)", "r²SCAN lattice constants, Å": [6.001, 6.001, 4.801], "r²SCAN bulk modulus, GPa": 114, "supercell": "96 sites, at least 12 Å from their images", "formation energy, eV per atom": {"r²SCAN": -0.16, "PBEsol": -0.17, "RPBE": -0.15, "optB86b-vdW": -0.16}, "r²SCAN mean Bader charges, e": {"Cu": -2.1, "Al": 1.06}, "r²SCAN chemical potentials, in eV from the pure elements'": {"Cu-rich": {"Cu": 0.0, "Al": -0.24}, "Al-rich": {"Cu": -0.48, "Al": 0.0}}}, "sites": {"on the Cu site": {"solution energy, eV": {"against pure Cu": {"r²SCAN": 3.28, "PBEsol": 3.08, "RPBE": 2.76, "optB86b-vdW": 2.62}, "Cu-rich": {"r²SCAN": 3.28, "PBEsol": 3.08, "RPBE": 2.76, "optB86b-vdW": 2.62}, "Al-rich": {"r²SCAN": 2.79, "PBEsol": 2.56, "RPBE": 2.3, "optB86b-vdW": 2.14}}, "agreement": "r²SCAN, PBEsol, RPBE and optB86b-vdW put its value against pure Cu from 2.62 to 3.28 eV, a spread of 20% of r²SCAN's value.", "in r²SCAN": {"guest's nearest atoms' distances, Å": {"Cu": [2.58, 2.84, 3.09], "Al": [2.73, 2.74, 2.78, 2.79, 3.01, 3.22, 3.32, 3.34]}, "guest's moment, μB": 0.0, "relaxation volume, Å³": 27.9, "those distances in the perfect crystal, Å": {"Cu": [2.4, 2.4], "Al": [2.56, 2.56, 2.56, 2.56, 2.56, 2.56, 2.56, 2.56]}, "guest's distance from the site, Å": 1.16, "largest move of a host atom, Å": 1.36, "strain energy of the fixed cell, eV": 0.2, "atoms around the guest (x y z from it, Å)": "Cu -1.10 -0.75 2.21; Al -0.12 1.83 -2.02; Al 2.43 0.21 1.26; Al -2.10 1.45 1.10; Al 1.23 -1.85 -1.69; Cu -0.86 -0.58 -2.64; Al -0.02 -2.86 0.93; Cu 2.07 2.27 -0.28; Al -2.86 0.38 -1.44; Al -0.02 3.20 0.88; Al 2.95 0.23 -1.54; Al 0.06 1.31 3.20; Al -1.81 -2.57 -1.43; Al -2.98 -1.55 0.90"}}, "on the Al site": {"solution energy, eV": {"against pure Al": {"r²SCAN": 0.2, "PBEsol": 0.24, "RPBE": 0.21, "optB86b-vdW": 0.01}, "Cu-rich": {"r²SCAN": -0.04, "PBEsol": -0.03, "RPBE": -0.02, "optB86b-vdW": -0.23}, "Al-rich": {"r²SCAN": 0.2, "PBEsol": 0.24, "RPBE": 0.21, "optB86b-vdW": 0.01}}, "agreement": "r²SCAN, PBEsol, RPBE and optB86b-vdW put its value against pure Al from 0.01 to 0.24 eV, a spread of 115% of r²SCAN's value.", "in r²SCAN": {"guest's nearest atoms' distances, Å": {"Cu": [2.82, 2.82, 2.82, 2.82], "Al": [2.95, 3.0, 3.0, 3.0, 3.0, 3.11, 3.11, 3.14, 3.14, 3.58, 3.58]}, "guest's moment, μB": 0.0, "relaxation volume, Å³": 15.1, "those distances in the perfect crystal, Å": {"Cu": [2.56, 2.56, 2.56, 2.56], "Al": [2.7, 2.85, 2.85, 3.07, 3.07, 3.07, 3.07, 3.19, 3.19, 3.19, 3.19]}, "guest's distance from the site, Å": 0.48, "largest move of a host atom, Å": 0.73, "strain energy of the fixed cell, eV": 0.06, "atoms around the guest (x y z from it, Å)": "Cu -0.67 -2.46 1.22; Cu 2.46 0.67 -1.22; Cu -0.67 -2.46 -1.22; Cu 2.46 0.67 1.22; Al -2.09 2.09 0.00; Al -1.57 -0.36 -2.53; Al 0.36 1.57 -2.53; Al -1.57 -0.36 2.53; Al 0.36 1.57 2.53; Al -2.72 -1.51 0.00; Al 1.51 2.73 0.00; Al 1.42 -1.42 -2.41; Al 1.43 -1.42 2.41"}}}, "compared": {"Cu-rich": {"lowest of these sites": {"r²SCAN": "Al site", "PBEsol": "Al site", "RPBE": "Al site", "optB86b-vdW": "Al site"}, "each route's highest saddle over the guest on its lowest site, or in a pair with a vacancy where that lies lower, eV": {"by Al vacancies": {"r²SCAN": 1.88, "PBEsol": 1.91, "RPBE": 1.81, "optB86b-vdW": 1.79}}, "such a pair's depth under the lowest site, with its vacancy paid for and with no clusters, eV": {"on Al sites": {"r²SCAN": 0.35, "PBEsol": 0.24, "RPBE": 0.3, "optB86b-vdW": 0.23}}}, "Al-rich": {"lowest of these sites": {"r²SCAN": "Al site", "PBEsol": "Al site", "RPBE": "Al site", "optB86b-vdW": "Al site"}, "each route's highest saddle over the guest on its lowest site, or in a pair with a vacancy where that lies lower, eV": {"by Al vacancies": {"r²SCAN": 1.88, "PBEsol": 1.93, "RPBE": 1.81, "optB86b-vdW": 1.8}}, "such a pair's depth under the lowest site, with its vacancy paid for and with no clusters, eV": {"on Al sites": {"r²SCAN": 0.11, "PBEsol": -0.03, "RPBE": 0.07, "optB86b-vdW": -0.01}}}}, "notes_on_the_results": {"doubts": ["The route by Al vacancies has doubts, which its own record lists."]}, "run_times": ["r²SCAN relaxation of the perfect supercell, in our DFT code (96 atoms): 31 s on 16 vCPUs (AMD EPYC).", "r²SCAN single points at the full cutoff, on the fine mesh with a search for lower electronic states, and on the coarse mesh, in our DFT code (96 atoms): 420 s on 16 vCPUs (AMD EPYC).", "single points in PBEsol, RPBE, optB86b-vdW, in our DFT code (96 atoms): 53 s on 8 vCPUs (AMD EPYC).", "relaxations of a reference crystal or molecule in each functional, in our DFT code, 8 runs (1 to 6 atoms): 5 to 119 s each on 8 vCPUs (AMD EPYC, Intel Xeon 6975P-C).", "a search for single sites' forms with the learned potential PET-MAD-S 1.6, which only proposes structures, 2 runs (96 atoms): 50 to 106 s each on 4 vCPUs (Intel Xeon).", "r²SCAN relaxations of one site, in our DFT code, 2 runs (96 atoms): 33 to 56 s each on 8 vCPUs (AMD EPYC 9755).", "r²SCAN single points at the full cutoff, on the fine mesh with a search for lower electronic states, and on the coarse mesh, in our DFT code, 2 runs (96 atoms): 24 to 26 s each on one H100.", "single points in PBEsol, RPBE, optB86b-vdW, in our DFT code, 2 runs (96 atoms): 13 to 14 s each on one H100."]}